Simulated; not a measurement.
{"property": "charge levels of a point defect", "host": "4H-SiC", "formula": "SiC", "space_group": "P6_3mc", "defect": "Be on a site of Si", "symbol": "Be_Si", "method": "The defects' values and the gaps are calculated by DFT, and not measured. The main ones are the hybrid HSE06's, with r²SCAN's beside them where those were obtained. The program is the DFT code, a plane-wave PAW code, at 420 eV, with one mean-value k-point in each supercell. In every functional the cell is held at r²SCAN's lattice, and the host's sites and the distances between them are r²SCAN's. At each charge r²SCAN relaxed many starts in the small cell (sites, bonds made or broken, spins and random moves), and the best of those in the main cell. HSE06 then relaxed the best few at the charges that might be stable, with further starts where a carrier might settle on one atom. In the main cell the lowest states' energies add r²SCAN's change from that k-point to a 2×2×2 mesh. Charged cells have Kumagai and Oba's correction (Phys. Rev. B 89, 195205), by our own code, with the static permittivity. Band edges are the perfect crystal's in the same functional, a hybrid's from a coarse mesh plus r²SCAN's change to a fine one, and they aren't shifted to the measured gap. As a check of the size, r²SCAN's lowest structures were relaxed again in the large cell. There is no spin–orbit coupling, dispersion term or vibrational energy. Each run's spin is collinear and fixed. Open shells with no net spin were tried only on dangling bonds in a covalent crystal, or where some moments had turned over by themselves. Holes on separate anions were mostly tried only with parallel spins, so their net spin is undecided.", "known_error": "Against 60 measured levels of pairs, most of them in Si and none a deep one in an oxide, this method's HSE06 missed by 0.09 eV on average and by at most 0.42, so close levels or spins may be in the wrong order, and 14 of the 60 came out metastable or at or beyond a band's edge. Against 18 measured binding energies HSE06 missed by 0.21 eV on average and by at most 0.74, nearly always binding too strongly. Other functionals' values weren't checked against measurements. Levels in wide-gap oxides and nitrides are probably less sure, since they move with the share of exact exchange. The large cell moved about 95% of r²SCAN's levels and bindings by 0.09 eV or less, though it tends to move a layered host's further. Searching 61 defects again, with three times the random moves, found a lower state in HSE06 for 5 of them, by 0.2 to 0.5 eV, and at 7 of 183 stable charges.", "definitions": "Each charge has the lowest sites, shape and spin that were found for it, so a level may join states on unlike sites. Levels are thermodynamic. Stable charges, structures and unlabelled values are HSE06's. A level at or just beyond an edge is of a localised state, and may lie inside the real gap, above all where HSE06's is too narrow. Another functional's values are for the same charges, from its own valence band, and may lie outside its own gap. They're left out where no such state was obtained in it, or its lowest isn't counted. A state isn't counted if a carrier has over 30% of its weight spread on the far half of the atoms, so shallow, hydrogen-like levels are missing, and such a donor or acceptor shows as charged across the gap. Nor is one in which the host breaks down at an extreme charge, by joining its anions with more holes than the parts bring or by further atoms leaving their sites, though most that have a milder charge's shape do count, as do most pairs with v_O at +2. Such states weren't searched in full. A state's energy is its cell's less the perfect cell's, with its electrons exchanged at the valence band's top and no reservoir for its atoms. Its nearest atoms are in Å from its middle. An atom's moment is the spin in its share of the cell, which can be a neighbour's dangling bond's. A small v is a vacancy.", "notes_with_values_in_HSE06_unless_they_name_another_method": ["Some of these results are doubtful; see the notes after them."], "band_gap_eV": {"HSE06": 3.14, "r2SCAN": 2.6}, "stable_charges_in_HSE06": [0, -1, -2], "charge_transition_levels": [{"transition": "(0/-1)", "above_valence_band_eV": {"HSE06": 0.35, "r2SCAN": 0.15, "r2SCAN_in_the_large_cell": 0.17}, "below_conduction_band_in_HSE06_eV": 2.79}, {"transition": "(-1/-2)", "above_valence_band_eV": {"HSE06": 1.13, "r2SCAN": 0.82, "r2SCAN_in_the_large_cell": 0.81}, "below_conduction_band_in_HSE06_eV": 2.01}], "states": [{"method": "HSE06, with r²SCAN's change to the finer mesh in its energy", "charge": 0, "stable_for_fermi_levels_eV": [0.0, 0.35], "net_spin_μB": 2, "structure": "One Be lies on a 4-fold site of Si, with 4 C at 1.77 to 2.10 Å. Its largest moments, in μB, are 0.48 on C, 0.47 on C, 0.16 on C and 0.15 on Be.", "energy_eV": {"HSE06": 547.843}, "of_which_Kumagai_Oba_correction_eV": 0, "nearest_atoms": ["Be 0.00 0.00 0.00", "C 0.00 0.15 1.76", "C 0.00 -1.63 -0.78", "C -1.61 1.07 -0.80", "C 1.62 1.07 -0.80"], "next_state_found": {"method": "HSE06, with r²SCAN's change to the finer mesh in its energy", "higher_by_eV": {"HSE06": 0.01}, "net_spin_μB": 0, "structure": "One Be lies on a 4-fold site of Si, with 4 C at 1.77 to 2.14 Å. Its largest moments, in μB, are 0.47 on C and -0.46 on C. With opposed moments it may be a broken-symmetry stand-in, in which case the true spin state and the gaps to other spins may differ."}}, {"method": "HSE06, with r²SCAN's change to the finer mesh in its energy", "charge": -1, "stable_for_fermi_levels_eV": [0.35, 1.13], "net_spin_μB": 1, "structure": "One Be lies on a 4-fold site of Si, with 4 C at 1.82 to 2.29 Å. Its largest moments, in μB, are 0.58 on C.", "energy_eV": {"HSE06": 548.193}, "of_which_Kumagai_Oba_correction_eV": 0.241, "nearest_atoms": ["Be 0.00 0.00 0.00", "C 1.34 1.01 -0.71", "C -0.21 -1.67 -0.72", "C -0.20 0.11 1.81", "C -1.87 1.08 -0.77"], "next_state_found": {"method": "HSE06, with r²SCAN's change to the finer mesh in its energy", "higher_by_eV": {"HSE06": 0.06}, "net_spin_μB": 1, "structure": "One Be lies on a 4-fold site of Si, with 4 C at 1.82 to 2.29 Å. Its largest moments, in μB, are 0.58 on C."}}, {"method": "HSE06, with r²SCAN's change to the finer mesh in its energy", "charge": -2, "stable_for_fermi_levels_eV": [1.13, 3.14], "net_spin_μB": 0, "structure": "One Be lies on a 4-fold site of Si, with 4 C at 1.90 to 1.91 Å.", "energy_eV": {"HSE06": 549.321}, "of_which_Kumagai_Oba_correction_eV": 0.815, "nearest_atoms": ["Be 0.00 0.00 0.00", "C -1.55 0.89 -0.64", "C 1.55 0.89 -0.64", "C 0.00 -1.79 -0.64", "C 0.00 0.00 1.91"], "next_state_found": {"method": "HSE06, with r²SCAN's change to the finer mesh in its energy", "higher_by_eV": {"HSE06": 0.07}, "net_spin_μB": 0, "structure": "One Be lies on a 4-fold site of Si, with 4 C at 1.90 to 1.91 Å."}}], "search": {"charges_tried": [-4, -3, -2, -1, 0, 1, 2, 3, 4], "r2SCAN_relaxations_in_the_small_cell": 457, "r2SCAN_relaxations_in_the_main_cell": 35, "HSE06_relaxations": 18}, "host_crystal": {"lattice": "relaxed in r²SCAN", "primitive_cell_Å": ["3.0775 0.0000 0.0000", "-1.5388 2.6652 0.0000", "0.0000 0.0000 10.0765"], "atoms_Å": ["Si 0.0000 0.0000 10.0762", "Si 0.0000 0.0000 5.0380", "Si 0.0000 1.7768 2.5194", "Si 1.5388 0.8884 7.5577", "C 0.0000 0.0000 1.8885", "C 0.0000 0.0000 6.9268", "C 0.0000 1.7768 4.4143", "C 1.5388 0.8884 9.4526"], "static_permittivity_in_r2SCAN_xx_yy_zz": [9.7, 9.7, 10.4], "supercells": {"small": {"atoms": 96, "nearest_image_Å": 10.7}, "main": {"atoms": 160, "nearest_image_Å": 12.3, "matrix": [[0, 4, 0], [2, -1, -1], [-5, -2, 0]], "k_point": [0.188, 0.145, 0.25]}, "large": {"atoms": 320, "nearest_image_Å": 15.9}}}, "notes_on_the_results": {"notes_with_values_in_HSE06_unless_they_name_another_method": ["Be_Si(0) has another spin within 0.1 eV, so its spin is undecided."]}, "run_times": ["search of many r²SCAN relaxations, four at a time, in the small cell, 9 runs (96 atoms): 418 to 1,208 s each on 16 vCPUs (AMD EPYC).", "r²SCAN relaxation, in the main cell, 36 runs: 28 to 158 s each on 8 vCPUs (AMD EPYC).", "HSE06 band edges, in the primitive cell (8 atoms): 8 s on 32 vCPUs (AMD EPYC).", "r²SCAN band edges, in the primitive cell, 2 runs (8 atoms): 6 to 10 s each on 32 vCPUs (AMD EPYC).", "HSE06 relaxation, in the main cell, 19 runs: 5 to 13 s each on one H100.", "r²SCAN single point, in the main cell on 2×2×2 k-points, 23 runs: 28 to 101 s each on 16 vCPUs (AMD EPYC).", "r²SCAN single point, in the main cell, 9 runs: 27 to 64 s each on 8 vCPUs (AMD EPYC).", "r²SCAN relaxation, in the large cell: 31 s on 32 vCPUs (AMD EPYC).", "r²SCAN relaxation, in the large cell, 4 runs: 4 to 10 s each on one H100."]}